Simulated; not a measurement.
{"formula": "ZrTaRu2Si2", "space_group": "Pm", "property": "relaxed structure and formation energy", "method": {"name": "r²SCAN", "program": "dft", "known_error": "On alloys and other crystals with few anions or none in our tests, it missed measured formation enthalpies by 0.05 eV per atom and volumes by 1.5% on average. Its competing phases and elements may have used any of our builds. Put on one zero, their energies agreed within 0.13 meV per atom in nine of ten, but about one magnetic run in fifty ended in another state."}, "notes": ["A learned potential took the relaxation's first steps, and DFT finished it. No distortion of lower symmetry was looked for, except any that an order of spins or orbitals brings, so the crystal may be unstable against one.", "The values with spin–orbit coupling rest on a further run, with no atom moved. All the others leave it out.", "The hull is built from a list of measured and predicted phases of these elements, in the same method. Most of those were relaxed by a learned potential and then loosely by DFT, which in a few left the potential's cell as it was.", "In our tests the cohesive energies of 22 transition metals missed by 0.4 eV per atom on average, and a compound carries its elements' errors in proportion.", "The states at the Fermi level are averaged over about 0.1 eV.", "A label such as Zr1 counts that element's sites, in the structure's order.", "Our list of phases has no other structure of this formula, so none was compared.", "The relaxed crystal is itself among the listed phases, one from the Materials Project."], "structure": {"cell": {"a": 6.509, "b": 3.767, "c": 11.162, "beta": 90.34}, "sites": [["Zr", "1a", 0, 0, 0], ["Zr", "1a", 0.0007, 0, 0.5787], ["Zr", "1a", 0.4988, 0, 0.4988], ["Ta", "1a", 0.3637, 0, 0.7929], ["Ta", "1a", 0.5015, 0, 0.0808], ["Ta", "1a", 0.8591, 0, 0.2876], ["Ru", "1b", 0.0369, 0.5, 0.7924], ["Ru", "1b", 0.1634, 0.5, 0.1659], ["Ru", "1b", 0.1639, 0.5, 0.4107], ["Ru", "1b", 0.5323, 0.5, 0.2855], ["Ru", "1b", 0.6626, 0.5, 0.914], ["Ru", "1b", 0.6654, 0.5, 0.668], ["Si", "1a", 0.277, 0, 0.2852], ["Si", "1a", 0.7777, 0, 0.7891], ["Si", "1b", 0.2922, 0.5, 0.6278], ["Si", "1b", 0.2961, 0.5, 0.9581], ["Si", "1b", 0.7851, 0.5, 0.124], ["Si", "1b", 0.7893, 0.5, 0.4513]], "relaxed_in": "r²SCAN", "before_relaxation": {"source": "a calculated one from the Materials Project", "space_group": "Pm", "cell": {"a": 6.565, "b": 3.771, "c": 11.269, "beta": 90.29}, "sites": [["Zr", "1a", 0, 0, 0], ["Zr", "1a", 0.0007, 0, 0.5798], ["Zr", "1a", 0.4997, 0, 0.4989], ["Ta", "1a", 0.3682, 0, 0.792], ["Ta", "1a", 0.4999, 0, 0.0809], ["Ta", "1a", 0.8657, 0, 0.2886], ["Ru", "1b", 0.0373, 0.5, 0.7922], ["Ru", "1b", 0.1664, 0.5, 0.1662], ["Ru", "1b", 0.1659, 0.5, 0.4107], ["Ru", "1b", 0.5352, 0.5, 0.2866], ["Ru", "1b", 0.6639, 0.5, 0.9141], ["Ru", "1b", 0.6661, 0.5, 0.6686], ["Si", "1a", 0.2832, 0, 0.2856], ["Si", "1a", 0.7815, 0, 0.7898], ["Si", "1b", 0.292, 0.5, 0.6274], ["Si", "1b", 0.2961, 0.5, 0.9572], ["Si", "1b", 0.786, 0.5, 0.1249], ["Si", "1b", 0.7906, 0.5, 0.4519]]}}, "values": {"formation_energy_eV_per_atom": -0.828, "energy_above_hull_meV_per_atom": 26, "cohesive_energy_eV_per_atom": 6.76, "band_gap_eV": 0.0, "states_at_fermi_level_per_eV_per_atom": 0.45, "unenhanced_sommerfeld_coefficient_mJ_per_K2_per_mol_of_atoms": 1.07, "density_g_per_cm3": 9.66, "volume_Å3_per_atom": 15.2, "magnetic_order": "none", "formation_energy_with_spin_orbit_eV_per_atom": -0.828, "band_gap_with_spin_orbit_eV": 0.0, "states_at_fermi_level_with_spin_orbit_per_eV_per_atom": 0.45, "dimensions_of_bonding": 3, "is_polar": true, "nearest_neighbours_Å": {"Ru–Si": 2.42, "Ta–Si": 2.66, "Zr–Si": 2.72}, "neighbours": {"Zr1": "5 Si (2 at 2.73, 2 at 2.74 and 1 at 2.76 Å), 6 Ru (2 at 2.84, 2 at 3.00 and 2 at 3.04 Å) and 4 Ta at 3.32 to 3.38 Å", "Zr2 and Zr3": "5 Si at 2.72 to 2.78 Å, 6 Ru at 2.87 to 3.05 Å, 2 Ta at 3.34 to 3.40 Å and 2 Zr at 3.37 to 3.38 Å", "Ta1 and Ta3": "5 Si at 2.66 to 2.72 Å, 6 Ru at 2.84 to 3.06 Å, 3 Zr at 3.32 to 3.40 Å and 1 Ta at 3.27 to 3.33 Å", "Ta2": "5 Si (4 at 2.68 and 1 at 2.72 Å), 6 Ru (2 at 2.85, 2 at 2.97 and 2 at 3.05 Å), 2 Ta at 3.27 and 3.33 Å and 2 Zr at 3.37 and 3.38 Å", "Ru1 and Ru3": "4 Si at 2.46 to 2.56 Å, 2 Ru at 2.73 to 2.80 Å, 2 Ta at 2.84 to 3.06 Å and 4 Zr at 2.87 to 3.05 Å", "Ru2 and Ru5": "4 Si at 2.42 to 2.50 Å, 2 Ru at 2.73 to 2.80 Å, 2 Zr at 2.84 to 3.04 Å and 4 Ta at 2.85 to 3.06 Å", "Ru4": "4 Si (1 at 2.45, 1 at 2.49 and 2 at 2.51 Å), 2 Ru at 2.74 and 2.78 Å, 4 Ta (2 at 2.84 and 2 at 2.97 Å) and 2 Zr at 3.04 Å", "Ru6": "4 Si (2 at 2.43, 1 at 2.47 and 1 at 2.55 Å), 2 Ru at 2.75 and 2.78 Å, 4 Zr (2 at 2.87 and 2 at 3.05 Å) and 2 Ta at 3.06 Å", "Si1": "6 Ru (2 at 2.42, 2 at 2.46 and 2 at 2.51 Å), 2 Ta at 2.72 Å and 1 Zr at 2.78 Å", "Si2": "6 Ru (2 at 2.43, 2 at 2.46 and 2 at 2.53 Å), 1 Ta at 2.70 Å and 2 Zr at 2.76 and 2.77 Å", "Si3 and Si6": "3 Ru at 2.47 to 2.56 Å, 2 Ta at 2.66 to 2.67 Å and 4 Zr at 2.72 to 2.73 Å", "Si4 and Si5": "3 Ru at 2.44 to 2.50 Å, 4 Ta at 2.67 to 2.68 Å and 2 Zr at 2.73 to 2.74 Å"}, "shortest_distances_of_other_pairs_Å": {"Si–Si": 3.65}, "lowest_mixture_of_other_formulas": [{"formula": "TaRuSi", "space_group": "Pnma", "share_of_atoms": 0.5, "formation_energy_eV_per_atom": -0.709, "structure_is_by_analogy": true}, {"formula": "ZrRuSi", "space_group": "Ima2", "share_of_atoms": 0.5, "formation_energy_eV_per_atom": -0.999, "structure_is_by_analogy": true}], "energy_above_that_mixture_meV_per_atom": 26}, "notes_on_the_results": {"notes": ["The formation energy is relative to ω-Zr (lower in r²SCAN than its usual form), bcc Ta, hcp Ru and diamond Si.", "The ZrRuSi in the mixture lies 10 meV per atom below a measured form, which is in space group P-62m (COD 1527597).", "No lower state came from starting with parallel or opposed spins."]}, "run_times": {"relaxation_and_ground_state": ["The learned potential PET-MAD, first guess at the structure, which DFT may not use (18 atoms): 11 s on 4 vCPUs (Intel Xeon).", "r²SCAN single point, 2 runs (18 atoms): 36 s (36 k-points, spin-polarised) and 41 s (112 k-points, light settings) on 4 vCPUs (AMD EPYC).", "r²SCAN single point, 14 runs: from 11 s (18 atoms, 120 k-points, light settings) to 38 s (36 atoms, 60 k-points, spin-polarised, light settings) on 16 vCPUs (AMD EPYC), summing to 5.0 min.", "r²SCAN relaxation, 2 runs (18 atoms): 45 s (150 k-points, 6 steps) and 53 s (336 k-points, 5 steps) on 16 vCPUs (AMD EPYC).", "r²SCAN single point with band energies (18 atoms, 162 k-points, bands at 232 k-points): 43 s on 16 vCPUs (AMD EPYC).", "r²SCAN single point with density of states (18 atoms, 72 k-points, 576-point k-mesh for the density of states): 24 s on 16 vCPUs (AMD EPYC).", "r²SCAN+SOC single point with density of states (18 atoms, 72 k-points, 576-point k-mesh for the density of states): 63 s on 16 vCPUs (AMD EPYC).", "Together these used 2.5 vCPU-hours."]}}